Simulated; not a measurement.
{"formula": "Ti4OTe9I4", "space_group": "C2/c", "property": "refractive index and optical absorption", "method": {"name": "r²SCAN+rVV10 by independent particles, moved to HSE06's gap, without excitons, local fields, phonons or spin–orbit coupling", "program": "dft", "known_error": "In our tests on 54 crystals with direct gaps over 1.2 eV, it missed the refractive index measured below the gap by 3% on average, while Abbe numbers were about a quarter too high, and absorption near the edge was often only half the measured."}, "notes": ["Local fields would lower the index and the absorption most for light polarised perpendicular to its chains. If p, d or f levels of Te and I form a band edge, spin–orbit coupling mixes them, which can brighten a weak or forbidden transition, though not one that parity forbids, and can shrink the spread between polarisations.", "The onsets share the error of HSE06's gap. We have no test on such crystals, and in our tests on other compounds of early transition metals HSE06 was usually wider than the measured gap, mostly an edge of absorption, by 0.4 to 1.0 eV.", "Coordinates of k are in the reciprocal axes of the conventional cell.", "The remaining notes are on the crystal's structure and ground state.", "Without spin–orbit coupling, a narrow gap in r²SCAN+rVV10 of a compound of Sb, Te, Hg or Tl can be too wide as well as too narrow.", "With spin–orbit coupling a gap in r²SCAN+rVV10 is usually too narrow, so it needn't be nearer the real one than the gap without."], "caution": "Some of these results are doubtful; see the notes after them.", "values": {"refractive_index_at_long_wavelengths": 3.16, "electronic_permittivity": 9.99, "refractive_index_at_589_nm": 3.46, "refractive_index_at_589_nm_by_polarisation": {"nearly perpendicular to the ab plane": 3.25, "along b": 3.46, "at 6° from a": 3.66}, "birefringence_at_long_wavelengths": 0.334, "birefringence_at_589_nm": 0.404, "abbe_number": null, "onset_of_direct_absorption_at_1_per_μm_eV": 1.36, "onset_above_band_gap_eV": 0.16, "onset_of_direct_absorption_at_10_per_μm_eV": 1.76, "direct_absorption_at_589_nm_per_μm": 19, "efficiency_of_an_ideal_solar_cell_0.5_μm_thick_by_direct_absorption_percent": 28.2}, "structure": {"cell": {"a": 22.392, "b": 6.259, "c": 19.381, "beta": 123.93}, "sites": [["Ti", "8f", 0.0666, 0.0649, 0.3644], ["Ti", "8f", 0.0758, 0.3386, 0.2338], ["O", "4e", 0, 0.2025, 0.25], ["Te", "4e", 0, 0.7011, 0.25], ["Te", "8f", 0.0318, 0.3787, 0.4377], ["Te", "8f", 0.0519, 0.0211, 0.1215], ["Te", "8f", 0.168, 0.3845, 0.4069], ["Te", "8f", 0.1752, 0.0235, 0.3334], ["I", "8f", 0.149, 0.1653, 0.0086], ["I", "8f", 0.1691, 0.43, 0.7145]], "relaxed_in": "r²SCAN+rVV10", "starting_structure": "a calculated one from the Materials Project"}, "ground_state": {"method": "r²SCAN+rVV10", "program": "dft", "energy_above_hull_meV_per_atom": 0, "magnetic_order": "none"}, "notes_on_the_results": {"notes": ["Every transition is moved up by 0.64 eV, which makes the least direct gap 1.33 eV, as in HSE06. The band gap in HSE06 is 1.21 eV, and without phonons nothing is absorbed between the two.", "The transition across r²SCAN+rVV10's least direct gap, at a point near k = (0, 0.44, 0), is forbidden or nearly so: its Kane energy 2|p|²/m is under 0.01 eV. The first transition at that point whose mean Kane energy is 1 eV or more lies 1.69 eV higher.", "Some polarisation reaches 1 per μm at 1.33 eV, and at 1.48 eV all of them do, a spread of 0.15 eV. The first polarisation lies at 56° from a and the last at 11° from a, 67° apart.", "Up to 8 eV, the mean ε₂, smoothed by 0.1 eV, has a peak of 13 at 3.2 eV.", "Light of 589 nm lies above the direct gap, so the index there is the real part of a complex one, which we haven't tested and which can change fast with the wavelength. The mean index doesn't rise from 656 nm to 486, where it is 3.84 and 3.70, so it has no Abbe number.", "Sunlight (AM1.5G) offers 39.7 mA/cm² above the band gap of 1.21 eV, of which a film 500 nm thick on a mirror, with no reflection at its front, absorbs 33.8 by direct transitions. With only the radiative loss of a perfect absorber with that gap, a film's efficiency would be 28.2%.", "Spin–orbit coupling, which is left out, narrows the least direct gap by 0.15 eV, and may move the onsets by as much.", "The remaining notes are on the crystal's structure and ground state.", "The ground state's band edges weren't searched for again with spin–orbit coupling, so its gap with that may be too wide."]}, "run_times": {"this_property": ["HSE06 single point with band energies (36 atoms, 5 k-points, bands at 7 k-points): 75 s on 32 vCPUs (Intel Xeon).", "r²SCAN+rVV10 single point with independent-particle optics (36 atoms, 36 k-points, 501 bands, k·p interpolation between the k-points): 1.9 min on 16 vCPUs (Intel Xeon).", "r²SCAN+rVV10 single point with independent-particle optics (36 atoms, 36 k-points, 1 k-point for the optics, 97 empty bands): 1.9 min on 16 vCPUs (Intel Xeon).", "Together these used 1.7 vCPU-hours."]}}